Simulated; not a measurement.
{"formula": "InS", "space_group": "Pnnm", "property": "Seebeck coefficient against doping and temperature", "of": {"carriers": "holes"}, "method": {"name": "Boltzmann equation at a constant relaxation time, on r²SCAN's bands with spin–orbit coupling", "program": "The DFT code and BoltzTraP2 26.3.1", "known_error": "In our only tests with gaps over 1 eV in r²SCAN, on three oxides and TiCoSb, whose gaps reach 2.2 eV, it fell short of all 14 measured coefficients, typically by a third. Our checks add no k-points between the lines that a note describes, so a value can occasionally be off by several times what they show, above all where many bands cross near an edge, as in a supercell."}, "notes": ["Each mass is that of one parabolic band with as many holes and the same conductivity or Seebeck coefficient.", "The values without an axis are for grains of all orientations side by side.", "While one sign of carrier conducts, the coefficient depends on how the relaxation time changes with energy, and not on its length. The second set of values has scattering in proportion to the density of states, which in doped crystals missed measurements by more, nearly always falling short, and sometimes had the wrong sign.", "The highest power factor is sought among the dopings of 10¹⁷ to 10²¹ per cm³ that give the coefficient the carriers' own sign, and leave the Fermi level within 0.5 eV of the gap.", "Doping only moves the Fermi level in the static crystal's bands, which is crude at 10²¹ per cm³. Phonon drag and polarons are left out, and whether the crystal can be so doped or so heated isn't calculated.", "The remaining notes are on the crystal's structure and ground state.", "The gap in r²SCAN is typically 20 to 30% too narrow, by our tests."], "caution": "The crystal's structure or ground state is in some doubt; see the notes after the results.", "structure": {"cell": {"a": 4.706, "b": 10.657, "c": 3.964}, "sites": [["In", "4g", 0.124, 0.1194, 0], ["S", "4g", 0.0419, 0.6552, 0]], "relaxed_in": "r²SCAN", "starting_structure": "a measured one from the Crystallography Open Database"}, "values": {"net_doping_per_cm3": [1e+18, 1e+19, 1e+20, 1e+21], "seebeck_coefficient_microvolt_per_K": {"300 K": [497, 301, 128, 36], "600 K": [596, 398, 211, 82], "900 K": [662, 464, 272, 120]}, "seebeck_coefficient_with_scattering_by_density_of_states_microvolt_per_K": {"300 K": [445, 251, 84, -19], "600 K": [532, 335, 147, 3], "900 K": [586, 388, 195, 32]}, "seebeck_coefficient_by_axis_microvolt_per_K": {"a": {"300 K": [493, 297, 125, 22], "600 K": [586, 389, 200, 57], "900 K": [643, 446, 252, 92]}, "b": {"300 K": [null, null, 134, null], "600 K": [606, 409, 222, 110], "900 K": [685, 488, 297, 154]}, "c": {"300 K": [501, 305, 132, 52], "600 K": [606, 408, 222, 96], "900 K": [676, 478, 287, 132]}}, "conductivity_over_relaxation_time_1e18_per_ohm_m_s": {"300 K": [0.046, 0.45, 4.2, 29], "600 K": [0.04, 0.4, 3.8, 27], "900 K": [0.033, 0.33, 3.2, 24]}, "conductivity_over_relaxation_time_by_axis_1e18_per_ohm_m_s": {"a": {"300 K": [0.074, 0.73, 6.7, 39], "600 K": [0.062, 0.61, 5.8, 34], "900 K": [0.049, 0.48, 4.6, 30]}, "b": {"300 K": [null, null, 2.3, 17], "600 K": [0.022, 0.22, 2.1, 17], "900 K": [0.02, 0.19, 1.9, 17]}, "c": {"300 K": [0.039, 0.39, 3.7, 31], "600 K": [0.036, 0.36, 3.5, 29], "900 K": [0.032, 0.32, 3.1, 26]}}, "undoped_seebeck_coefficient_microvolt_per_K": {"900 K": -303}, "undoped_seebeck_coefficient_with_scattering_by_density_of_states_microvolt_per_K": {"900 K": -623}, "undoped_seebeck_coefficient_by_axis_microvolt_per_K": {"a": {"900 K": null}, "b": {"900 K": -735}, "c": {"900 K": -248}}, "undoped_conductivity_over_relaxation_time_1e18_per_ohm_m_s": {"900 K": 0.00011}, "undoped_conductivity_over_relaxation_time_by_axis_1e18_per_ohm_m_s": {"a": {"900 K": 0.0001}, "b": {"900 K": 0.00014}, "c": {"900 K": 0.0001}}, "undoped_carriers_of_each_sign_per_cm3": {"900 K": 1200000000000000.0}, "fermi_level_below_the_valence_band_top_eV": {"300 K": [-0.09, -0.02, 0.06, 0.27], "600 K": [-0.23, -0.11, 0.03, 0.24], "900 K": [-0.4, -0.23, -0.04, 0.21]}, "conductivity_mass_in_electron_masses": {"300 K": [0.62, 0.62, 0.66, 0.98], "600 K": [0.71, 0.71, 0.75, 1.1], "900 K": [0.85, 0.85, 0.88, 1.2]}, "seebeck_mass_in_electron_masses": {"300 K": [1.0, 1.0, 1.1, 1.2], "600 K": [1.1, 1.1, 1.1, 1.4], "900 K": [1.2, 1.2, 1.3, 1.5]}, "highest_power_factor_over_relaxation_time_1e10_W_per_m_K2_s": {"300 K": 7.0, "600 K": 19, "900 K": 35}, "doping_at_that_power_factor_per_cm3": {"300 K": 9e+19, "600 K": 3e+20, "900 K": 8e+20}, "seebeck_coefficient_at_that_power_factor_microvolt_per_K": {"300 K": 136, "600 K": 134, "900 K": 134}, "gap_of_these_bands_eV": 1.79}, "ground_state": {"method": "r²SCAN", "program": "dft", "energy_above_hull_meV_per_atom": 0, "magnetic_order": "none"}, "notes_on_the_results": {"notes": ["The bands have a gap of 1.79 eV, against a gap of 1.79 eV without spin–orbit coupling.", "Within 0.3 eV of their top, the valence bands have maxima at a point near k = (0.35, 0, 0) (2 valleys). Here k is in the reciprocal axes of the conventional cell. Valleys with a barrier of under 15 meV between them count as one. Where two bands cross, the interpolation can make the crossing look like a valley.", "The sums count the calculated bands' states within 1.2 eV of the band edges, with BoltzTraP2's limit on the Fermi function's argument (fd._FD_XMAX) set to 60. For the second set, our script finds the mean squared velocity at each energy in bins of 0.005 meV, on up to eight randomly shifted k-meshes.", "BoltzTraP2 interpolated the bands from 1,115 k-points that symmetry leaves distinct, and misses further points near the edges by about 2 meV. The crystal's lattice planes lie up to 10.7 Å apart, so each k-point near a band edge was put on a line of 12 across the zone, at right angles to those planes. As a check, the sums were repeated with lines of half as many, and with a Fourier series that is smoother from one line to the next, each time with other random shifts. That changes the given tables of Seebeck coefficients and conductivities by 4% or less, with a coefficient's size taken as at least 86 μV/K and at most 500. Any that it changes by over 5%, or doesn't give, is null, as is an axis's coefficient wherever its conductivity is. So is any mass or power factor that rests on one, or itself changes by over 10%, or whose best doping isn't settled.", "The undoped values hang on the gap, and the coefficient above all on the assumption that electrons and holes have the same relaxation time. At 900 K they hold only for a perfect crystal, since a real one's defects can outnumber so few carriers. At 300 and 600 K so few carriers cross the gap that they aren't given.", "The remaining notes are on the crystal's structure and ground state.", "Its volume ends 7% larger than in the measured structure from which it began, which is beyond the usual error."]}, "run_times": {"this_property": ["r²SCAN+SOC single point with band energies, 4 runs (8 atoms, 48 k-points): from 25 s (bands at 46 k-points) to 93 s (bands at 163 k-points) on 16 vCPUs (Intel Xeon), summing to 4.0 min.", "r²SCAN+SOC single point with band energies, 4 runs (8 atoms, 48 k-points): from 4.9 min (bands at 187 k-points) to 6.0 min (bands at 188 k-points) on 4 vCPUs (Intel Xeon), summing to 23 min.", "BoltzTraP2, band interpolation and Boltzmann transport, 3 runs (8 atoms, 7 bands): from 29 s to 49 s (both of those: 1,115 irreducible k-points) on 4 vCPUs (AMD EPYC), summing to 2.0 min.", "BoltzTraP2, band interpolation and search for valleys (8 atoms, 7 bands, 370 irreducible k-points): 16 s on 4 vCPUs (AMD EPYC).", "Together these used 2.7 vCPU-hours."]}}